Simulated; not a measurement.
{"title": "First ligand exchange, on α-cristobalite SiO₂(101) with 2.4 OSiMe₃ and 2.4 OH per nm²: ZnEt₂ binds at O–H and loses Et as C₂H₆", "sort": "first ligand exchange", "process": "Steps of this sort occur in a precursor's half-cycle of atomic layer deposition. These molecules and this surface are one of many combinations that were calculated for comparison, and need not be a working process.", "equation": "O–H* + ZnEt₂ → O–ZnEt* + C₂H₆", "notation": "A star marks what is bound to the surface. Et is ethyl.", "surface": "α-cristobalite SiO₂(101) with 2.4 OSiMe₃ and 2.4 OH per nm²", "molecules": ["ZnEt₂, diethylzinc (DEZ)", "C₂H₆, ethane"], "series": [{"series": "on several surfaces: ZnEt₂ binds at X–H and loses Et as C₂H₆", "what_changes": "the surface", "here": "α-cristobalite SiO₂(101) with 2.4 OSiMe₃ and 2.4 OH per nm²"}], "method": {"slab": "The slab was cut from the bulk crystal, with two sheets of tetrahedra. Its lowest layers are held at the bulk's places, and their cut bonds are capped with H. Its top was annealed with the learned potential PET-MAD-S 1.6, and r²SCAN+rVV10 then chose among several forms. SiMe₃ took the place of H in half of the silanols. The cell has r²SCAN+rVV10's own lattice constants. The groups are crowded, and this is one of several ways to place them. For this record DFT relaxed all but the 40 held atoms of the slab's 160 (Si₃₆C₁₂H₄₈O₆₄), in a periodic cell of 12.86 by 12.86 Å at 99° (1.63 nm²) that is 25 Å high. Any DFT that went into making the slab beforehand, as for its lattice constants, was done in our DFT code, another plane-wave PAW code.", "dft": "Plane-wave PAW DFT in VASP 6.6.1, with a cutoff of 500 eV, the Γ point alone, Gaussian smearing of 0.01 eV and a dipole correction. Each gas is one molecule in a box, at the same cutoff. The PAW datasets are VASP's C_GW_new, H_GW, O_GW_new, Si and Zn_GW, whose projectors are applied in real space on slabs. Structures were converged on r²SCAN+rVV10's own forces, to 0.03 eV/Å unless a doubt says otherwise, by our optimiser, in which a learned potential only chooses the next point. Each energy is then a single point from a fresh start, with its total moment held at a whole number. Where a closed shell on a slab had orbitals that polarise easily, or a narrow gap, a start with opposed moments was tried too, and a triplet if that won, if the gap was narrow or, in r²SCAN+rVV10, if one atom had filled and empty levels close together. A molecule with a small gap was tried at other total moments. Other methods began from r²SCAN+rVV10's moments, and on a slab kept an open shell's total. The lowest state is given, and that search can miss a lower one. The values in HSE06-D3(BJ), rev-vdW-DF2 and RPBE are such single points on r²SCAN+rVV10's structures, and not those methods' own minima or saddles. RPBE has no dispersion term, so can put a state that dispersion binds, as it does a large adsorbed molecule, far too high. Short launches in RPBE start each run, seed its spins, and print the charges of r²SCAN+rVV10's orbitals, which they then hold still. Their energies and forces, of which VASP can warn, aren't used.", "search": "Paths were searched with the potential PET-MAD (PET-MAD-S 1.6, learned from r²SCAN without spin), with D3(BJ) added. From 2 choices of reacting atoms it relaxed 200 poses with the bonds half made, tried to climb from 12 of them to saddles, and drove the bonds from 20 other starts, and found 32 paths, repeats included. A second learned potential made 127 further searches for saddles and relaxed 200 poses of the adsorbed gas. 7 of the lowest paths were then tried in DFT. The record gives one that runs downhill from the gas if there is one, and otherwise the lowest, preferring those without side reactions. Each saddle has a negative curvature in DFT, and was followed down on both sides. A lower path, or another reaction altogether, may exist. Any barrier between the gas and the path's start wasn't searched for in DFT.", "clusters": "A value “on a cluster” is the slab's in HSE06-D3(BJ), plus the named method's less HSE06-D3(BJ)'s on C4H14OSiZn, which is cut from each structure around the reacting atoms, with H on its 3 cut bonds. A gas is its own cluster. Those runs are PySCF's, all-electron and scalar-relativistic (X2C), with density fitting and no counterpoise correction. The functionals are in x2c-TZVPPall with added diffuse functions, and the VV10 and rVV10 terms are evaluated on densities that were converged without them. CCSD(T) is on restricted Hartree–Fock orbitals in x2c-TZVPPall, with a frozen core, and without the empty natural orbitals that MP2 and HSE06 hardly fill. MP2 adds those orbitals and the step to x2c-QZVPPall with diffuse functions, without extrapolating. Whatever the cluster leaves out, such as most of a molecule's binding by dispersion, stays the hybrid's. As a test of the cut, the change from r²SCAN+rVV10 to HSE06-D3(BJ) in the barrier differs by 0.03 eV between cluster and slab, or 4% of that value. In six other cases, ωB97M-V's values on a cluster lay a mean 0.07 eV (6%) from its values on the whole slab in our DFT code, mostly binding more, and 0.19 eV (25%) for one adsorption.", "zero_point_terms": "They are harmonic, from the vibrations of 18 atoms at and around the reacting bonds, with all the others held. Each is for r²SCAN+rVV10's own states, and needn't suit a method whose value is between others. DFT's are from central differences of 0.03 Å, which soften the turning of an X–H, so that a free H₂'s or HF's reads up to about 200i cm⁻¹. "}, "known_errors": ["This sort of step missed our check against measurements. Against 4 measured apparent activation energies, of silanes with silica's OH and of water with Al–CH₃, with zero-point terms added, r²SCAN+rVV10 was off by 0.27 eV on average (31% of their mean size), and too low in 2. On the same structures the error was 0.26 eV (30%) in HSE06-D3(BJ), 0.28 eV (33%) in rev-vdW-DF2, 0.48 eV (56%) in RPBE. Of 5 differences over 0.3 eV between those cases, r²SCAN+rVV10 had the right sign in 3, and was off by 0.45 eV (55%) on average. One reference was measured in supercritical CO₂, and one is our slope through two measured rates. No barrier of a metal precursor, or on a nitride, was checked. As a rough test of energies, one molecule's ligand exchanges in r²SCAN+rVV10 released this share of a whole cycle's measured heat, which includes the film's condensation: 72% for Al₂O₃. These checks, and any counts of repeated searches, are from calculations in our DFT code, another code. On our DFT code's structures for 81 cases, VASP's barriers and energies differed from that code's by a mean 0.016 eV in r²SCAN+rVV10 (1.4% of their mean size), by 0.009 eV or less in HSE06-D3(BJ) and RPBE (under 1%), and by 0.031 eV in rev-vdW-DF2 (3%). In the 38 quickest of 64 cases that were repeated whole, r²SCAN+rVV10's values differed by a median 0.013 eV (1%). But three of those searches ended with another path or site, and had values up to fourfold, or 1.5 eV, apart.", "In 97 random steps of this kind, searched with one potential, a second search with twice the tries found a path more than 0.1 eV lower, or one with no barrier, in 16, where barriers averaged 0.9 eV. Three slower ones hadn't ended, and neither search can find a mechanism that wasn't among its routes.", "In our DFT code, a finer k-mesh moved barriers and reaction energies by under 0.01 eV on average (under 1%), and by 0.17 eV at most.", "Energies are electronic ones, extrapolated to no smearing, with no zero-point, thermal or entropy terms and no spin–orbit coupling. They hold for this slab and coverage, and the slab's size wasn't varied for this case."], "reacting_bonds": {"site_and_mechanism": "at an OH bonded to one Si, with that group's own hydrogen", "bonds_to_form": ["H104–C170", "Zn161–O100"], "bonds_to_break": ["O100–H104", "Zn161–C170"]}, "outcome": "One saddle was found on the path.", "values": [{"quantity": "barrier", "definition": "The energy of the saddle less that of the path's start.", "eV": {"r²SCAN+rVV10": 0.85, "CCSD(T) on a cluster": 0.98, "HSE06-D3(BJ)": 0.91, "rev-vdW-DF2": 0.87, "RPBE": 1.08, "ωB97M-V on a cluster": 1.02}, "agreement": "The slab's 3 methods with dispersion span 0.06 eV, or 7% of r²SCAN+rVV10's value.", "zero_point_term_to_add_eV": {"r²SCAN+rVV10": -0.1}}, {"quantity": "saddle's energy from the gas", "definition": "The energy of the saddle less that of the reactants apart. It's negative where the saddle lies below the gas's level.", "eV": {"r²SCAN+rVV10": 0.08, "CCSD(T) on a cluster": 0.24, "HSE06-D3(BJ)": 0.19, "rev-vdW-DF2": 0.26, "RPBE": 1.97, "ωB97M-V on a cluster": 0.29}, "agreement": "The slab's 3 methods with dispersion agree on the sign, and span 0.18 eV. RPBE, without dispersion, has the same sign as r²SCAN+rVV10.", "zero_point_term_to_add_eV": {"r²SCAN+rVV10": -0.05}}, {"quantity": "reverse barrier", "definition": "The energy of the saddle less that of the path's end.", "eV": {"r²SCAN+rVV10": 1.74, "CCSD(T) on a cluster": 1.94, "HSE06-D3(BJ)": 1.82, "rev-vdW-DF2": 1.74, "RPBE": 2.06, "ωB97M-V on a cluster": 1.95}, "agreement": "The slab's 3 methods with dispersion span 0.08 eV, or 5% of r²SCAN+rVV10's value.", "zero_point_term_to_add_eV": {"r²SCAN+rVV10": -0.13}}, {"quantity": "largest rise", "definition": "Each method's own largest rise from one state to a later one, between the reactants and the products, among the states that it calculated. In r²SCAN+rVV10 it's from the path's start to the saddle.", "eV": {"r²SCAN+rVV10": 0.85, "CCSD(T) on a cluster": 0.98, "HSE06-D3(BJ)": 0.91, "rev-vdW-DF2": 0.87, "RPBE": 1.97, "ωB97M-V on a cluster": 1.02}, "agreement": "The slab's 3 methods with dispersion span 0.06 eV, or 7% of r²SCAN+rVV10's value.", "zero_point_term_to_add_eV": {"r²SCAN+rVV10": -0.1}}, {"quantity": "adsorption energy", "definition": "The energy of the path's start less that of the reactants apart. It's negative where the gas binds, before it reacts. Only places near the reacting sites were searched.", "eV": {"r²SCAN+rVV10": -0.77, "CCSD(T) on a cluster": -0.74, "HSE06-D3(BJ)": -0.72, "rev-vdW-DF2": -0.61, "RPBE": 0.89, "ωB97M-V on a cluster": -0.73}, "agreement": "The slab's 3 methods with dispersion agree on the sign, and span 0.16 eV, or 21% of r²SCAN+rVV10's value. RPBE, without dispersion, has the opposite sign to r²SCAN+rVV10.", "zero_point_term_to_add_eV": {"r²SCAN+rVV10": 0.05}}, {"quantity": "reaction energy", "definition": "The energy of the products apart less that of the reactants apart. It's negative where the step releases energy. The surface after was relaxed from this path's end, and may not be in its lowest form.", "eV": {"r²SCAN+rVV10": -1.42, "CCSD(T) on a cluster": -1.44, "HSE06-D3(BJ)": -1.4, "rev-vdW-DF2": -1.27, "RPBE": -0.46, "ωB97M-V on a cluster": -1.42}, "agreement": "The slab's 3 methods with dispersion agree on the sign, and span 0.15 eV, or 11% of r²SCAN+rVV10's value. RPBE, without dispersion, has the same sign as r²SCAN+rVV10.", "zero_point_term_to_add_eV": {"r²SCAN+rVV10": 0.05}}, {"quantity": "reaction energy before anything leaves", "definition": "The energy of the path's end less that of the reactants apart.", "eV": {"r²SCAN+rVV10": -1.67, "CCSD(T) on a cluster": -1.7, "HSE06-D3(BJ)": -1.64, "rev-vdW-DF2": -1.48, "RPBE": -0.09, "ωB97M-V on a cluster": -1.66}, "agreement": "The slab's 3 methods with dispersion agree on the sign, and span 0.19 eV, or 11% of r²SCAN+rVV10's value. RPBE, without dispersion, has the same sign as r²SCAN+rVV10.", "zero_point_term_to_add_eV": {"r²SCAN+rVV10": 0.08}}, {"quantity": "desorption energy of what leaves", "definition": "The energy of the products apart less that of the path's end. It includes the surface's relaxation afterwards, and no barrier to it was searched for.", "eV": {"r²SCAN+rVV10": 0.25, "CCSD(T) on a cluster": 0.26, "HSE06-D3(BJ)": 0.24, "rev-vdW-DF2": 0.21, "RPBE": -0.37, "ωB97M-V on a cluster": 0.25}, "agreement": "The slab's 3 methods with dispersion agree on the sign, and span 0.04 eV, or 16% of r²SCAN+rVV10's value. RPBE, without dispersion, has the opposite sign to r²SCAN+rVV10.", "zero_point_term_to_add_eV": {"r²SCAN+rVV10": -0.03}}], "rate_constants": {"about": "log₁₀ of rates in s⁻¹ over one saddle at one site, by harmonic transition-state theory. Each takes its method's energies, and r²SCAN+rVV10's quantum vibrations of the atoms that the zero-point terms cover, with those under 50 cm⁻¹ raised to that. The spread is that of the methods with dispersion. It isn't the whole error, since tunnelling, other paths, anharmonic motion and the other atoms' entropy are left out. None is given where a barrier is too low for the theory, or from a molecule that the method binds by under 3kT. They haven't been checked against measurements, and aren't rates of growth or etching.", "tables": [{"of": "From the gas over the saddle. It's for a free site and an ideal gas at 1 Torr, and holds while adsorbed molecules mostly desorb again. None is given where they would mostly fill the site.", "rates": [{"celsius": 100, "log10_per_second": {"r²SCAN+rVV10": -1.5, "CCSD(T) on a cluster": -3.7, "HSE06-D3(BJ)": -3.0, "rev-vdW-DF2": -4.0, "RPBE": -27.1, "ωB97M-V on a cluster": -4.4}, "spread_in_decades": 2.9}, {"celsius": 200, "log10_per_second": {"r²SCAN+rVV10": -1.4, "CCSD(T) on a cluster": -3.1, "HSE06-D3(BJ)": -2.5, "rev-vdW-DF2": -3.3, "RPBE": -21.5, "ωB97M-V on a cluster": -3.6}, "spread_in_decades": 2.2}, {"celsius": 300, "log10_per_second": {"r²SCAN+rVV10": -1.3, "CCSD(T) on a cluster": -2.7, "HSE06-D3(BJ)": -2.2, "rev-vdW-DF2": -2.9, "RPBE": -17.9, "ωB97M-V on a cluster": -3.1}, "spread_in_decades": 1.8}, {"celsius": 400, "log10_per_second": {"r²SCAN+rVV10": -1.1, "CCSD(T) on a cluster": -2.3, "HSE06-D3(BJ)": -2.0, "rev-vdW-DF2": -2.5, "RPBE": -15.3, "ωB97M-V on a cluster": -2.7}, "spread_in_decades": 1.6}]}, {"of": "From the path's start over the saddle. The molecule can desorb instead, so this doesn't rank gases by how readily they react.", "rates": [{"celsius": 100, "log10_per_second": {"r²SCAN+rVV10": 1.8, "CCSD(T) on a cluster": 0.1, "HSE06-D3(BJ)": 1.1, "rev-vdW-DF2": 1.6, "RPBE": null, "ωB97M-V on a cluster": -0.4}, "spread_in_decades": 2.2}, {"celsius": 200, "log10_per_second": {"r²SCAN+rVV10": 4.0, "CCSD(T) on a cluster": 2.6, "HSE06-D3(BJ)": 3.4, "rev-vdW-DF2": 3.8, "RPBE": null, "ωB97M-V on a cluster": 2.2}, "spread_in_decades": 1.8}, {"celsius": 300, "log10_per_second": {"r²SCAN+rVV10": 5.4, "CCSD(T) on a cluster": 4.3, "HSE06-D3(BJ)": 4.9, "rev-vdW-DF2": 5.2, "RPBE": null, "ωB97M-V on a cluster": 3.9}, "spread_in_decades": 1.5}, {"celsius": 400, "log10_per_second": {"r²SCAN+rVV10": 6.4, "CCSD(T) on a cluster": 5.4, "HSE06-D3(BJ)": 5.9, "rev-vdW-DF2": 6.2, "RPBE": null, "ωB97M-V on a cluster": 5.1}, "spread_in_decades": 1.3}]}, {"of": "Backwards from the path's end over the saddle. The molecule can desorb instead, so this doesn't rank gases by how readily they react.", "rates": [{"celsius": 100, "log10_per_second": {"r²SCAN+rVV10": -10.7, "CCSD(T) on a cluster": -13.3, "HSE06-D3(BJ)": -11.8, "rev-vdW-DF2": -10.7, "RPBE": null, "ωB97M-V on a cluster": -13.5}, "spread_in_decades": 2.8}, {"celsius": 200, "log10_per_second": {"r²SCAN+rVV10": -6.1, "CCSD(T) on a cluster": -8.2, "HSE06-D3(BJ)": -7.0, "rev-vdW-DF2": -6.1, "RPBE": null, "ωB97M-V on a cluster": -8.3}, "spread_in_decades": 2.2}, {"celsius": 300, "log10_per_second": {"r²SCAN+rVV10": -3.1, "CCSD(T) on a cluster": -4.8, "HSE06-D3(BJ)": -3.8, "rev-vdW-DF2": -3.1, "RPBE": null, "ωB97M-V on a cluster": -4.9}, "spread_in_decades": 1.8}, {"celsius": 400, "log10_per_second": {"r²SCAN+rVV10": -1.0, "CCSD(T) on a cluster": -2.5, "HSE06-D3(BJ)": -1.6, "rev-vdW-DF2": -1.0, "RPBE": null, "ωB97M-V on a cluster": -2.6}, "spread_in_decades": 1.6}]}]}, "notes": ["A separate search over sites and conformers found no product of this equation alone that lies more than 0.05 eV below this path's.", "HSE06-D3(BJ)'s exact exchange is on VASP's coarser grid (PRECFOCK = Fast). "], "states": {"about": "All of these are r²SCAN+rVV10's, unless a key names another method. An atom's number is its place in the cell, and a bonded neighbour is any atom within about 1.3 times the sum of the covalent radii, which at a saddle can be a mere contact. Energies count from the surface before the step, with any arriving gas far away. An imaginary wavenumber is from DFT's curvature along a direction that the optimiser's model gave, so its size is roughly a lower limit. Stiff vibrations are the harmonic ones above 1300 cm⁻¹, of the atoms around the reacting bonds alone. A slab's gap and edges are those of the whole thin slab at its k-points, surface states and underside included, so they aren't the material's own. Where a molecule has no bound empty level, its LUMO is a state of its box. The dipole is the whole cell's, and is positive where its positive end is on top. Bader's charges are from VASP's smooth valence density, in basins that critic2 found, and in tests lay up to 0.23 e from those of our DFT code (about 6% of Si's, and 10% of H's). ", "in_order": [{"state": "the surface before the step", "is": "a minimum", "lengths_Å": {"O100–H104": 0.96}, "stiff_vibrations_per_cm": [3804], "bonded_neighbours_Å": {"O100": "H104 0.96, Si76 1.62", "H104": "O100 0.96"}, "bader_charges_e": {"O100": -1.47, "H104": 0.67}, "gap_eV": {"r²SCAN+rVV10": 5.92, "HSE06-D3(BJ)": 6.73}, "band_edges_from_the_vacuum_eV": {"r²SCAN+rVV10": {"highest_filled": -6.86, "lowest_empty": -0.94}, "HSE06-D3(BJ)": {"highest_filled": -7.51, "lowest_empty": -0.79}}, "dipole_e_Å": 0.43}, {"state": "the arriving gas", "is": "a molecule of ZnC₄H₁₀", "lengths_Å": {"Zn161–C170": 1.93}, "bonded_neighbours_Å": {"Zn161": "C163 1.93, C170 1.93", "C170": "H175 1.10, H174 1.10, C169 1.53, Zn161 1.93"}, "bader_charges_e": {"Zn161": 0.74, "C170": -0.28}, "homo_lumo_gap_eV": {"r²SCAN+rVV10": 5.14, "HSE06-D3(BJ)": 5.56}}, {"state": "the path's start", "is": "a minimum", "energy_eV": -0.77, "lengths_Å": {"H104–C170": 2.63, "Zn161–O100": 2.71, "O100–H104": 0.97, "Zn161–C170": 1.94}, "bonded_neighbours_Å": {"O100": "H104 0.97, Si76 1.63", "H104": "O100 0.97", "Zn161": "C170 1.94, C163 1.94", "C170": "H174 1.10, H175 1.10, C169 1.53, Zn161 1.94"}, "bader_charges_e": {"O100": -1.47, "H104": 0.67, "Zn161": 0.78, "C170": -0.26, "sum over the atoms from the gas": 0.0}, "gap_eV": {"r²SCAN+rVV10": 4.31, "HSE06-D3(BJ)": 5.05}, "dipole_e_Å": 0.32}, {"state": "the saddle", "is": "a saddle", "energy_eV": 0.08, "lengths_Å": {"H104–C170": 1.42, "Zn161–O100": 2.13, "O100–H104": 1.25, "Zn161–C170": 2.1}, "angles_deg": {"O100–H104–C170": 168, "Zn161–C170–H104": 57, "H104–O100–Zn161": 57, "C170–Zn161–O100": 78}, "imaginary_wavenumber_per_cm": 1233, "bonded_neighbours_Å": {"O100": "H104 1.25, Si76 1.60, Zn161 2.13", "H104": "O100 1.25, Zn161 1.78", "Zn161": "H104 1.78, C163 1.93, C170 2.10, O100 2.13", "C170": "H174 1.09, H175 1.10, C169 1.54, Zn161 2.10"}, "bader_charges_e": {"O100": -1.48, "H104": 0.45, "Zn161": 0.92, "C170": -0.38}, "gap_eV": {"r²SCAN+rVV10": 5.08, "HSE06-D3(BJ)": 5.72}, "dipole_e_Å": 0.6}, {"state": "the path's end", "is": "a minimum", "energy_eV": -1.67, "lengths_Å": {"H104–C170": 1.1, "Zn161–O100": 1.78, "O100–H104": 2.96, "Zn161–C170": 3.01}, "bonded_neighbours_Å": {"O100": "Si76 1.59, Zn161 1.78", "H104": "C170 1.10", "Zn161": "O100 1.78, C163 1.91", "C170": "H175 1.09, H104 1.10, H174 1.10, C169 1.52"}, "bader_charges_e": {"O100": -1.46, "H104": 0.01, "Zn161": 0.97, "C170": -0.01}, "gap_eV": {"r²SCAN+rVV10": 5.59, "HSE06-D3(BJ)": 6.29}, "dipole_e_Å": 0.61}, {"state": "the surface after the step", "is": "a minimum", "lengths_Å": {"Zn161–O100": 1.8}, "bonded_neighbours_Å": {"O100": "Si76 1.60, Zn161 1.80", "Zn161": "O100 1.80, C163 1.91"}, "bader_charges_e": {"O100": -1.45, "Zn161": 0.95}, "gap_eV": {"r²SCAN+rVV10": 5.57, "HSE06-D3(BJ)": 6.22}, "band_edges_from_the_vacuum_eV": {"r²SCAN+rVV10": {"highest_filled": -6.48, "lowest_empty": -0.92}, "HSE06-D3(BJ)": {"highest_filled": -7.02, "lowest_empty": -0.79}}, "dipole_e_Å": 0.58}, {"state": "the leaving gas", "is": "a molecule of C₂H₆", "lengths_Å": {"H104–C170": 1.09}, "bonded_neighbours_Å": {"H104": "C170 1.09", "C170": "H104 1.09, H174 1.09, H175 1.09, C169 1.52"}, "bader_charges_e": {"H104": -0.05, "C170": 0.13}, "homo_lumo_gap_eV": {"r²SCAN+rVV10": 8.31, "HSE06-D3(BJ)": 8.73}}]}, "structures": {"about": "Positions in Å of the reacting groups and the atoms that hold them, with the vacuum along +z. The slab is periodic in its plane, so two bonded atoms may be printed a cell apart. The minima and saddles are r²SCAN+rVV10's.", "the path's start": "Si76 12.54 0.88 12.32; O100 12.44 1.50 13.83; H104 11.98 2.34 13.92; Zn161 11.83 1.28 16.46; C162 13.97 -0.66 15.88; C163 13.14 -0.05 17.02; H164 14.78 -1.30 16.25; H165 13.36 -1.27 15.21; H166 14.43 0.12 15.26; H167 13.81 0.46 17.73; H168 12.65 -0.84 17.59; C169 9.68 3.09 17.30; C170 10.54 2.68 16.10; H171 8.88 3.78 17.02; H172 9.19 2.23 17.78; H173 10.27 3.58 18.08; H174 9.89 2.32 15.29; H175 11.04 3.56 15.70", "the saddle": "Si76 12.58 0.89 12.37; O100 12.55 1.52 13.85; H104 11.68 2.13 14.50; Zn161 12.07 1.06 15.87; C162 14.25 -0.73 16.05; C163 13.17 -0.11 16.94; H164 14.97 -1.33 16.62; H165 13.81 -1.38 15.29; H166 14.81 0.05 15.52; H167 13.62 0.49 17.74; H168 12.57 -0.88 17.44; C169 10.64 3.10 16.89; C170 10.71 2.60 15.43; H171 9.87 3.87 17.00; H172 10.41 2.30 17.60; H173 11.59 3.54 17.21; H174 9.77 2.15 15.14; H175 10.81 3.49 14.80", "the path's end": "Si76 12.59 0.89 12.33; O100 12.49 1.56 13.77; H104 11.65 3.30 16.01; Zn161 12.59 0.90 15.43; C162 14.10 -0.97 16.92; C163 12.94 0.02 17.09; H164 14.30 -1.52 17.84; H165 13.89 -1.70 16.14; H166 15.03 -0.47 16.63; H167 13.17 0.77 17.86; H168 12.03 -0.50 17.41; C169 10.22 2.90 17.61; C170 10.59 3.03 16.14; H171 9.16 2.65 17.73; H172 10.80 2.12 18.11; H173 10.39 3.83 18.15; H174 10.39 2.11 15.59; H175 10.02 3.81 15.64"}, "run_times": ["search for the step's paths with the learned potential PET-MAD and D3(BJ) (175 atoms): 4,337 s on 16 vCPUs (Intel Xeon).", "first guesses at the step's saddles with the learned potential PET-MAD and D3(BJ) (175 atoms): 643 s on 16 vCPUs (AMD EPYC).", "searches for saddles and their ends with a learned potential, and not DFT, 3 runs (175 atoms): 11 to 165 s each on one shared H100.", "relaxations with a learned potential, and not DFT, 2 runs (167 to 175 atoms): 18 to 46 s each on one shared H100.", "checks of the proposed structures with the learned potential PET-MAD and D3(BJ), 2 runs (175 atoms): 86 to 406 s each on 8 vCPUs (AMD EPYC).", "search for the lowest product with the learned potential PET-MAD and D3(BJ) (175 atoms): 653 s on 16 vCPUs (Intel Xeon).", "single points of a molecule or a capped cluster in HSE06-D3(BJ), ωB97M-V, r²SCAN+rVV10, in a triple-zeta basis, in PySCF, 7 runs (6 to 21 atoms): 20 to 174 s each on 8 vCPUs (Intel Xeon).", "CCSD(T) of a molecule or a capped cluster in a triple-zeta basis, with MP2 in a quadruple-zeta one, in PySCF, 4 runs (6 to 15 atoms): 14 to 282 s each on 8 vCPUs (AMD EPYC, Intel Xeon).", "CCSD(T) of a molecule or a capped cluster in a triple-zeta basis, with MP2 in a quadruple-zeta one, in PySCF, 3 runs (21 atoms): 561 to 977 s each on 16 vCPUs (AMD EPYC)."]}